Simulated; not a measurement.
{"formula": "RbCuCl4", "space_group": "C2/c", "property": "band gap", "method": {"name": "HSE06, without phonons or spin–orbit coupling, but for the values that name the coupling", "program": "dft", "known_error": "In our one test on a compound with trivalent Cu, Ag or Au, the mixed-valent AgO, HSE06's gap was a few tenths of an eV narrower than the measured one, though it often overstates other metals' gaps between d levels."}, "notes": ["If this gap lies between the filled and the empty d levels of Cu, HSE06 may overstate it, since in pyrite it sets such levels over 1 eV farther apart than GW does (Zhang and Jiang, 2021, Front. Chem. 9, 747972).", "HSE06's band edges were sought on its k-mesh, at points where the ground state's bands lie at or near their edges, and where its own levels pointed to a narrower gap. So a place that symmetry doesn't fix is usually taken from those bands, and is only rough.", "Coordinates of k are in the reciprocal axes of the conventional cell."], "caution": "The crystal's structure or ground state is in some doubt; see the notes after the results.", "values": {"band_gap_eV": 1.85, "gap_type": "indirect", "valence_top_at": "zone-boundary point k = (0.5, 0.5, −0.5)", "conduction_bottom_at": "near k = (0, 0.48, 0)", "least_direct_gap_eV": 1.88, "least_direct_gap_at": "near k = (0.22, 0.34, −0.26)", "band_gap_with_spin_orbit_eV": 1.85}, "structure": {"cell": {"a": 13.415, "b": 5.994, "c": 7.861, "beta": 104.06}, "sites": [["Rb", "4e", 0, 0.1516, 0.25], ["Cu", "4c", 0.25, 0.25, 0], ["Cl", "8f", 0.0916, 0.3583, 0.9253], ["Cl", "8f", 0.2026, 0.0444, 0.623]], "relaxed_in": "r²SCAN+rVV10", "starting_structure": "a calculated one, made by putting other elements into a structure from the Materials Project or the Crystallography Open Database and relaxing it with the learned potential PET-OMat"}, "ground_state": {"method": "r²SCAN+rVV10", "program": "dft", "energy_above_hull_meV_per_atom": 28, "band_gap_eV": 0.88, "magnetic_order": "none"}, "notes_on_the_results": {"notes": ["Spin–orbit coupling doesn't change the gap in r²SCAN on this structure, and so is taken not to change HSE06's.", "In hindsight, the test on AgO probably shows no error of HSE06's.", "The remaining notes are on the crystal's structure and ground state.", "The crystal's relaxation moved far from the starting structure."]}, "run_times": {"this_property": ["HSE06 single point with band energies (12 atoms, 50 k-points, bands at 7 k-points): 26 s on 16 vCPUs (Intel Xeon).", "r²SCAN single point (12 atoms, 36 k-points): 12 s on 4 vCPUs (Intel Xeon).", "r²SCAN single point (12 atoms, 162 k-points): 11 s on 16 vCPUs (Intel Xeon).", "r²SCAN single point with band energies, 3 runs (12 atoms, 100 k-points): from 4 s (bands at 30 k-points) to 11 s (bands at 61 k-points) on 16 vCPUs, summing to 25 s.", "r²SCAN+SOC single point with band energies (12 atoms, 50 k-points, with a search for the band edges over many further k-points): 20 s on 16 vCPUs (Intel Xeon).", "Together these used 23 vCPU-minutes.", "Of these, the runs added for a study of the band edges with spin–orbit coupling (methods run: r²SCAN, r²SCAN+SOC) used 16 vCPU-minutes.", "A calculation may also rest on runs that weren't added for it."]}}